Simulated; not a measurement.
{"formula": "NbV2Ru", "space_group": "Fm-3m", "property": "plasma frequency and Fermi velocity", "method": {"name": "r²SCAN", "program": "The DFT code and BoltzTraP2 26.3.1", "known_error": "In our tests on 28 metals, its plasma frequencies missed the measured ones by 13% in the median and were mostly too high, most of all in the magnets Fe and FeSn, at 1.7 and 2.6 times the measured."}, "notes": ["BoltzTraP2 interpolated the bands from 286 irreducible k-points. The sums over the Fermi surface are at 300 K, without spin–orbit coupling. The plasma frequency is Drude's, unscreened. All electrons are taken to have one mean free path λ, which isn't calculated. Correlations that make electrons heavier are left out."], "values": {"plasma_frequency_eV": 6.06, "rms_fermi_velocity_1e5_m_per_s": 6.27, "resistivity_times_mean_free_path_1e-16_ohm_m2": 8.87}, "structure": {"cell": {"a": 6.109}, "sites": [["Nb", "4a", 0, 0, 0], ["V", "8c", 0.25, 0.25, 0.25], ["Ru", "4b", 0.5, 0.5, 0.5]], "relaxed_in": "r²SCAN", "starting_structure": "a calculated one from the Alexandria database"}, "ground_state": {"method": "r²SCAN", "program": "dft", "energy_above_hull_meV_per_atom": 62, "magnetic_order": "none"}, "notes_on_the_results": {"notes": ["On their own k-mesh, these sums have 0.51 states per eV and atom at the Fermi level."]}, "run_times": {"this_property": ["r²SCAN single point with band energies, 5 runs (4 atoms, 9×9×9 k-mesh): from 5 s (bands at 56 k-points) to 12 s (bands at 320 k-points) on 4 vCPUs (AMD EPYC), summing to 39 s.", "BoltzTraP2, band interpolation and Boltzmann transport, 3 runs (4 atoms, 5 bands): from 14 s (120 irreducible k-points) to 16 s (286 irreducible k-points) on 4 vCPUs (AMD EPYC), summing to 46 s.", "Together these used 5.7 vCPU-minutes."]}}